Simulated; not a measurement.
{"formula": "K3NbO2S2", "space_group": "Fmm2", "property": "refractive index and optical absorption", "method": {"name": "r²SCAN+rVV10 by independent particles, moved to HSE06's gap, without excitons, local fields, phonons or spin–orbit coupling", "program": "dft", "known_error": "In our tests on 54 crystals with direct gaps over 1.2 eV, it missed the refractive index measured below the gap by 3% on average, while Abbe numbers were about a quarter too high, and absorption near the edge was often only half the measured."}, "notes": ["The onsets share the error of HSE06's gap. In our tests on 35 oxides of early transition metals to which it gave over 4 eV, HSE06's gap was always wider than the measured one, mostly an edge of absorption, by 1.0 eV on average.", "Coordinates of k are in the reciprocal axes of the conventional cell.", "The remaining notes are on the crystal's structure and ground state.", "The gap in r²SCAN+rVV10 is typically 20 to 30% too narrow, by our tests."], "caution": "The crystal's structure or ground state is in some doubt; see the notes after the results.", "values": {"refractive_index_at_long_wavelengths": 1.87, "electronic_permittivity": 3.48, "refractive_index_at_589_nm": 1.93, "refractive_index_at_589_nm_by_polarisation": {"along a": 1.85, "along b": 2.02, "along c": 1.91}, "birefringence_at_long_wavelengths": 0.133, "birefringence_at_589_nm": 0.174, "abbe_number": 20, "onset_of_direct_absorption_at_1_per_μm_eV": 4.22, "onset_above_band_gap_eV": 0.16, "onset_of_direct_absorption_at_10_per_μm_eV": 4.36, "direct_absorption_at_589_nm_per_μm": 0, "efficiency_of_an_ideal_solar_cell_0.5_μm_thick_by_direct_absorption_percent": 0.0}, "structure": {"cell": {"a": 9.75, "b": 10.279, "c": 7.901}, "sites": [["K", "4a", 0, 0, 0], ["K", "8b", 0.25, 0.25, 0.3316], ["Nb", "4a", 0, 0, 0.4428], ["O", "8d", 0.1484, 0, 0.3073], ["S", "8c", 0, 0.1925, 0.6021]], "relaxed_in": "r²SCAN+rVV10", "starting_structure": "a calculated one, made by putting other elements into a structure from the Materials Project or the Crystallography Open Database and relaxing it with the learned potential PET-OMat"}, "ground_state": {"method": "r²SCAN+rVV10", "program": "dft", "energy_above_hull_meV_per_atom": 36, "magnetic_order": "none"}, "notes_on_the_results": {"notes": ["Every transition is moved up by 0.68 eV, which makes the least direct gap 4.22 eV, as in HSE06. The band gap in HSE06 is 4.06 eV, and without phonons nothing is absorbed between the two.", "The transition across r²SCAN+rVV10's least direct gap, at the zone-boundary point k = (0, 0, 1), is allowed: its Kane energy 2|p|²/m is 1.47 eV, as a mean over polarisations (0.00 along a, 4.4 along b and 0.00 along c).", "Some polarisation reaches 1 per μm at 4.22 eV, and at 4.70 eV all of them do, a spread of 0.48 eV. By axis, it is first reached at 4.70 eV along a, 4.22 eV along b and 4.49 eV along c.", "Up to 11 eV, the mean ε₂, smoothed by 0.1 eV, has 6 peaks, of which the lowest in energy and the most prominent are 2.6 at 4.8 eV, 3.9 at 5.4 eV, 4.5 at 6.5 eV and 5.5 at 7.6 eV.", "The remaining notes are on the crystal's structure and ground state.", "The crystal's relaxation moved far from the starting structure."]}, "run_times": {"this_property": ["HSE06 single point with band energies (8 atoms, 3×3×3 k-mesh, bands at 4 k-points): 12 s on 16 vCPUs (Intel Xeon).", "r²SCAN+rVV10 single point with independent-particle optics (8 atoms, 105 k-points, 74 bands, k·p interpolation between the k-points): 44 s on 4 vCPUs (Intel Xeon).", "r²SCAN+rVV10 single point with independent-particle optics (8 atoms, 105 k-points, 1 k-point for the optics, 24 empty bands): 28 s on 4 vCPUs (Intel Xeon).", "Together these used 8.0 vCPU-minutes."]}}